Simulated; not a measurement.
{"step": "SiHCl3* → SiHCl2* + Cl*", "covered_by": "N(CH3)2*, 5 in the cell, or 4.0 a nm²", "face": "tetragonal MoSi₂(112)", "about": "Part of a network of reactions for the thermal atomic layer deposition of MoSi2 on itself. The slab was cut from the crystal at rev-vdW-DF2's lattice (a = 3.215, c = 7.867 Å), and is 8.3 Å thick, with its lowest 57% of atoms held and Si outermost. In rev-vdW-DF2 it had the lowest surface energy of 19 endings of 9 low-index faces that aren't polar, each in its smallest cell, at chemical potentials midway between those of the film's equilibria with its two neighbouring solids. In rev-vdW-DF2's tests of this slab with Cl, CO and an adatom, a finer k-mesh than the energies' moved an energy of adsorption by up to 0.02 eV (1.8%), a wider cell (where the site was the same) by 0.03 eV (2.3%), and more held layers by 0.09 eV (7.4%), where the percentages are of those energies' mean size. Its outer atoms shift off their symmetric places, in patterns that lie within 0.02 eV a cell of one another. The film is taken to be this form of the crystal, though it may grow in another, or be amorphous.", "method": "Plane-wave PAW DFT in our DFT code. rev-vdW-DF2 made the structures and vibrations, from starts that learned potentials proposed, and r²SCAN+rVV10, optB88-vdW and RPBE are single points on those structures. optB88-vdW is close kin to rev-vdW-DF2, so their agreement shows little. RPBE has no dispersion, so it binds large fragments too weakly, to the slab and to each other. A star marks what is adsorbed. Energies are electronic, with no zero-point energy unless they say so. PET-MAD ran with D3 dispersion. The slab is Mo24Si60, with its lowest 48 atoms held, in a cell of 1.24 nm² by 30 Å, with a dipole correction. Its k-mesh is 2×2 shifted for structures and 3×3 for energies, which are extrapolated from a Gaussian smearing of 0.2 eV. Each energy had a search for lower electronic states. rev-vdW-DF2's also tested for a magnet, and the other methods have spin only where it found one. In a bond or a structure the slab's atoms are marked (s) and the layer's (l), and z is from the slab's highest atom under the layer alone. Atoms count as bonded within 1.22 times the sum of their covalent radii plus 0.1 Å, and hollows of different stacking aren't told apart. Wavenumbers are with the slab held still, so by the reduced mass the stretch of a bond to one of its atoms is too low, by up to about half where that atom is much the lighter. The layer is held still too, so the stretch of a heavy atom's bond to one of its light atoms can be several times too low. The layer's copies are spectators, and whatever the equation names is added to them. Every structure has that same count, which stay whole on the slab but are arranged anew, and its energy is taken against the layer alone, as its own search arranged it, which needn't be the lowest way. What is added can squeeze the spectators into the rest of a small cell, which can cost more than on a wide face at this coverage. Only a metal atom that is added, bare or in a complex, may bond to spectators, and not if one of its ligands is their like. Any other bond to one counts as another species, and so as another step. Whether such a layer would form, or last at a process's temperature, isn't tested here. Each reactant and product is at its lowest found, in a cell of its own with the whole layer. But SiHCl3* was sought by landing the free molecule, so a lower form may lie behind a barrier. A path may pass through such a form, and the values still count from the given one.", "the_layer_alone_in_rev-vdW-DF2": {"copies_by_their_bonds": {"N to 1 Si": 5}}, "search": "The learned potential PET-MAD began 18 scans and 40 guesses with the bonds half made, tried tops in 96 further arrangements of the spectators, and refined the lowest. DFT tried 4 of its lowest paths, and a lower one may exist. Moves between sites, of the spectators too, are taken to be faster than the step.", "known_errors": ["Against 15 barriers of small molecules on Ru, Rh, Ir and NiAl, derived from measurements (three are those of functionals that match molecular beams, one of them RPBE), the mean absolute error was 0.41 eV (46% of the mean size) in rev-vdW-DF2, 0.50 (55%) in r²SCAN+rVV10, 0.35 (39%) in optB88-vdW and 0.16 (18%) in RPBE. On average rev-vdW-DF2 put the 7 from the gas 0.56 eV (77%) too low, the 5 splittings on the surface 0.29 eV (31%) too low and the 3 recombinations 0.28 eV (22%) too high. In rev-vdW-DF2, 29 differences between them of over 0.2 eV (0.87 on average) were 58% off, and 86% had the right sign. So rev-vdW-DF2 missed our pass mark (0.2 eV and 25%, with differences under 50% off and 85% right in sign). RPBE met it. Trends between faces are barely tested. No measured case had a halogen, a precursor or a large ligand, or was on Mo or a silicide.", "That check is of clean faces. Among spectators only two values were checked, water's binding among O on Ru and CO's barrier to burning among O on Rh (with 0.44 of a layer, against the measured 0.5), and the mean absolute error was 0.18 eV (20% of the mean size) in rev-vdW-DF2, 0.33 (37%) in r²SCAN+rVV10, 0.18 (21%) in optB88-vdW and 0.27 (30%) in RPBE. These are too few for a pass.", "A lower arrangement may exist. A fragment that is no step's reactant has seldom had such a start.", "Of 161 random states and tops on covered faces, a search twice as long from another seed found one lower by over 0.1 eV for 29 (18%), by 1.12 eV at most, and only a higher one for 25. It found one for 1 of the 2 that had none.", "In 14 random cases with no spin in the narrower cells, VASP's r²SCAN+rVV10 gave the saddles' heights over their two ends within 0.008 eV of this program's on average (1.0% of their mean size), and 0.04 eV at worst."], "outcome": "The top is a saddle that was converged on DFT's forces, with a negative curvature along its mode. DFT relaxations from its two sides gave the structures before and after it. Those could stop at 0.05 eV/Å, so either may be a shelf and no true minimum.", "top_above_the_reactants_eV": {"covered": {"rev-vdW-DF2": 1.07, "r²SCAN+rVV10": 1.18, "optB88-vdW": 1.02, "RPBE": 1.37, "range": "0.35 eV, 30% of their mean size (0.16 eV without RPBE)"}, "clean": {"rev-vdW-DF2": 0.56, "r²SCAN+rVV10": 0.69, "optB88-vdW": 0.65, "RPBE": 0.81}}, "top_above_the_free_molecule_eV": {"covered": {"rev-vdW-DF2": 0.76, "r²SCAN+rVV10": 0.84, "optB88-vdW": 0.58, "RPBE": 1.57, "range": "0.99 eV, 106% of their mean size (0.26 eV without RPBE)", "signs": "agree"}, "clean": {"rev-vdW-DF2": 0.17, "r²SCAN+rVV10": 0.28, "optB88-vdW": 0.15, "RPBE": 1.04}}, "top_above_the_products_eV": {"covered": {"rev-vdW-DF2": 1.49, "r²SCAN+rVV10": 1.7, "optB88-vdW": 1.49, "RPBE": 0.42, "range": "1.28 eV, 100% of their mean size (0.21 eV without RPBE)"}, "clean": {"rev-vdW-DF2": 1.86, "r²SCAN+rVV10": 2.09, "optB88-vdW": 1.94, "RPBE": 2.06}}, "reaction_energy_eV": {"covered": {"rev-vdW-DF2": -0.42, "r²SCAN+rVV10": -0.51, "optB88-vdW": -0.47, "RPBE": 0.95, "range": "1.46 eV, 249% of their mean size (0.09 eV without RPBE)", "signs": "differ, but only by RPBE's"}, "clean": {"rev-vdW-DF2": -1.3, "r²SCAN+rVV10": -1.4, "optB88-vdW": -1.29, "RPBE": -1.25}}, "rates": {"about": "By transition-state theory, at kT/h over the highest in free energy of the top and the two sides, with no tunnelling, diffusion or count of equivalent paths. Where two fragments meet, a constant is per site, and is to be multiplied by both coverages. The adsorbate's atoms vibrate harmonically on a rigid slab, with imaginary modes and those under 50 cm⁻¹ raised to that, which understates the entropy of what is loosely bound. They leave out the layer's own vibrations and the entropy of its arrangements.", "°C": [200, 300, 400], "forward": {"rev-vdW-DF2_zero_point_change_to_the_top_eV": -0.07, "rev-vdW-DF2_prefactor_over_the_top_at_300_°C_per_s": "1.1e+13", "log10_rate_constant_per_s": {"rev-vdW-DF2": [2.3, 4.3, 5.6], "r²SCAN+rVV10": [1.2, 3.3, 4.8], "optB88-vdW": [2.9, 4.7, 6.0], "RPBE": [-0.9, 1.6, 3.4], "range": [3.8, 3.1, 2.6], "range_without_RPBE": [1.7, 1.4, 1.2]}}, "backward": {"rev-vdW-DF2_zero_point_change_to_the_top_eV": -0.07, "rev-vdW-DF2_prefactor_over_the_top_at_300_°C_per_s": "2.0e+14", "log10_rate_constant_per_s": {"rev-vdW-DF2": [-0.9, 1.8, 3.7], "r²SCAN+rVV10": [-3.1, 0.0, 2.2], "optB88-vdW": [-0.9, 1.8, 3.7], "RPBE": [10.5, 11.2, 11.7], "range": [13.6, 11.2, 9.5], "range_without_RPBE": [2.2, 1.8, 1.5]}}, "from_the_gas": {"about": "Of an ideal gas that is trapped at every collision, and then either leaves or takes this step, on 15 sites a nm². It assumes a free way to where the path begins, which may be a ready hole in the layer, so the real chance may be orders of magnitude lower.", "collisions_per_site_and_s_at_10_Pa": [6900.0, 6300.0, 5800.0], "log10_chance_per_collision_if_the_way_in_is_free": {"rev-vdW-DF2": [-10.9, -9.4, -8.2], "r²SCAN+rVV10": [-11.8, -10.1, -8.8], "optB88-vdW": [-9.0, -7.7, -6.9], "RPBE": [-19.5, -16.5, -14.3], "range": [10.5, 8.8, 7.4], "range_without_RPBE": [2.8, 2.4, 1.9]}}}, "in_rev-vdW-DF2": {"apart": {"SiHCl3*": "it lies clear of the slab", "Cl*": "Cl to 1 Si", "SiHCl2*": "Si to 1 Si"}, "along_the_path": {"before": {"eV_against_the_top_on_the_structures_mesh": -1.05, "parting_Cl1–Si2_Å": 2.04, "bonded": "it lies clear of the slab"}, "top": {"eV_against_the_top_on_the_structures_mesh": 0.0, "parting_Cl1–Si2_Å": 2.77, "bonded": "Cl to 1 Si"}, "after": {"eV_against_the_top_on_the_structures_mesh": -0.03, "parting_Cl1–Si2_Å": 3.23, "bonded": "Cl to 1 Si"}}, "at_the_top": {"bonds_to_the_slab_Å": {"Cl1–Si(s)": [2.28]}, "own_bonds_Å": {"Si2–H3": 1.51, "Si2–Cl4": 2.09, "Si2–Cl5": 2.08}, "bader_charge_e": -0.69, "bader_charges_e": {"Cl1": -0.67, "Si2": 2.05, "H3": -0.6, "Cl4": -0.74, "Cl5": -0.73}, "work_function_eV": {"the_layer_alone": 3.76, "with_it": 4.44}, "moment_of_the_cell_μB": 0.76, "wavenumbers_cm-1": "153i 17 22 29 38 46 102 123 142 171 444 509 593 693 2036", "to_the_nearest_spectators_Å": ["Cl1–H(l) 2.65", "Cl1–H(l) 2.72", "Cl1–H(l) 2.96"], "structure_Å": "Cl1 0.00 0.00 2.17; Si2 0.03 -0.44 4.90; H3 -0.95 0.17 5.87; Cl4 -0.03 -2.49 5.25; Cl5 1.90 0.25 5.51; Si(s) 0.19 0.01 -0.10; H(l) 2.08 1.62 1.85; H(l) -2.10 -1.60 2.81; H(l) -2.51 1.35 2.98"}}, "notes": ["In RPBE the reactant lies above the free molecule at this structure, so barriers and rates from that state mean little there."], "doubts": ["Some of these results are doubtful; see the notes after them."], "notes_on_the_results": {"doubts": ["In rev-vdW-DF2 1 of 5 starts of SiHCl2* on the clean face didn't stay as they were. The lowest of those became SiHCl* + Cl*, 0.03 eV below the given state, which may be short-lived.", "In rev-vdW-DF2 the minimum just after the top is shallow, and lies about 1.46 eV above the products' own states. The way on from there wasn't followed, so the barrier may be too low.", "Past the top one product has yet to bond to the surface. DFT didn't follow the rest of the way, so the barrier may be too low."]}, "run_times": ["a search for a fragment's layers with the learned potential PET-MAD (165 atoms): 3,953 s on 16 vCPUs (AMD EPYC).", "anneals by molecular dynamics, and relaxations with a learned potential, and not DFT (129 atoms): 100 s on one shared H100.", "relaxations with a learned potential, and not DFT (129 atoms): 2 s on one shared H100.", "rev-vdW-DF2 relaxation of a slab in our DFT code, 5 runs (129 atoms): 160 to 229 s each on 16 vCPUs (AMD EPYC).", "rev-vdW-DF2 single point on a slab in our DFT code, with a search for lower electronic states, 4 runs (129 to 134 atoms): 21 to 573 s each on 16 vCPUs (AMD EPYC).", "a search for a fragment's poses with the learned potential PET-MAD (89 atoms): 430 s on 16 vCPUs (AMD EPYC).", "a search for a step's saddles with the learned potential PET-MAD, 2 runs (89 to 134 atoms): 1,259 to 3,222 s each on 16 vCPUs (AMD EPYC).", "a search for a fragment's poses among spectators with the learned potential PET-MAD (134 atoms): 528 s on 16 vCPUs (AMD EPYC).", "rev-vdW-DF2 search for a saddle and its ends in our DFT code, with the learned potential PET-MAD choosing the steps, 2 runs (134 atoms): 813 to 1,636 s each on 16 vCPUs (AMD EPYC).", "r²SCAN+rVV10 single point on a slab in our DFT code, with a search for lower electronic states (129 atoms): 206 s on 16 vCPUs (Intel Xeon).", "optB88-vdW single point on a slab in our DFT code, with a search for lower electronic states (129 atoms): 72 s on 16 vCPUs (AMD EPYC).", "RPBE single point on a slab in our DFT code, with a search for lower electronic states (129 atoms): 71 s on 16 vCPUs (Intel Xeon).", "r²SCAN+rVV10 single point on a slab in our DFT code, with a search for lower electronic states, 2 runs (134 atoms): 186 to 243 s each on 32 vCPUs (AMD EPYC).", "optB88-vdW single point on a slab in our DFT code, with a search for lower electronic states, 2 runs (134 atoms): 165 to 351 s each on 32 vCPUs (AMD EPYC, Intel Xeon).", "RPBE single point on a slab in our DFT code, with a search for lower electronic states, 2 runs (134 atoms): 112 to 118 s each on 32 vCPUs (AMD EPYC).", "rev-vdW-DF2 force constants of an adsorbate by finite differences in our DFT code, 2 runs (134 atoms): 975 to 990 s each on 16 vCPUs (AMD EPYC, Intel Xeon).", "rev-vdW-DF2 single point on a slab in our DFT code, with a search for lower electronic states (134 atoms): 177 s on 32 vCPUs (AMD EPYC)."]}